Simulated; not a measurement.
{"formula": "YF3", "space_group": "P6_3/m", "property": "point defect", "of": {"defect": "Mg on Y's site"}, "method": {"name": "HSE06 supercell at one k-point, with the atoms held where r²SCAN left them after a search in PBEsol, and corrected for its size", "program": "VASP 6.6.1, with our DFT code for the band gap and the permittivities, and pydefect 0.10.1 for the correction", "known_error": "Only two deep acceptors' levels were checked, which were 0.06 and 0.13 eV deeper than measured; it binds localised holes less deeply than our study in r²SCAN, by up to 2 eV in the widest gaps."}, "notes": ["Charges from +3 to −1 were calculated, in a supercell of 72 atoms whose images lie 10.2 Å apart. There, at one mean-value k-point, away from Γ, VASP relaxed 17 defect structures with PBEsol, and then, with r²SCAN, the best at each charge that the defect held. A relaxation stops, often at its first step in the second functional, once it is predicted to gain under 4 meV more in the first or 8 meV in the second, and that gain is counted. One that runs out of steps may have up to 50 meV left. The size correction (after Kumagai and Oba) uses a static permittivity of 6.4 to 9.0 by axis.", "This Mg has no valence electron left to give once the defect's charge is −1, so at +1 the further holes are on the host's atoms. Only the nearest neighbours are listed, so longer bonds may be left out.", "The remaining notes are on the crystal's structure and ground state.", "The gap of a halide in r²SCAN is typically 25 to 35% too narrow, by our tests."], "caution": "Some of these results are doubtful; see the notes after them.", "values": {"host_band_gap_eV": 10.43, "stable_charges": null, "transition_levels": [{"charges": "+2/+1", "above_valence_band_eV": null, "below_conduction_band_eV": null}, {"charges": "+1/0", "above_valence_band_eV": null, "below_conduction_band_eV": null}, {"charges": "0/-1", "above_valence_band_eV": 1.61, "below_conduction_band_eV": 8.82}]}, "structure": {"cell": {"a": 5.872, "c": 3.576}, "sites": [["Y", "2c", "1/3", "2/3", 0.25], ["F", "6h", 0.4053, 0.0855, 0.25]], "relaxed_in": "r²SCAN", "starting_structure": "a calculated one from the Open Quantum Materials Database"}, "ground_state": {"method": "r²SCAN", "program": "our DFT code", "energy_above_hull_meV_per_atom": 18, "magnetic_order": "none"}, "notes_on_the_results": {"notes": ["VASP then ran HSE06 on four of the defect's structures and on the perfect cell, with the atoms held. Those are the states that were stable in r²SCAN or might become so, and the hybrid hasn't tested any other charge. The valence-band top is the perfect cell's highest level, moved by r²SCAN's step from its k-point to the true top, and the gap of 10.4 eV is HSE06's by our DFT code.", "The study in r²SCAN has these doubts. The closed shell at a charge of +1 came out unstable beside a stable open one, from whose structure it wasn't started. So a lower form or spin of it may have been missed, and its energy and levels aren't settled. By this method a hole also traps itself in the perfect crystal, by 1.77 eV, so no more than the rest of its depth binds it to the defect. The hybrid ran only on its structures, so a level beside a charge of +1 isn't settled here either.", "As the Fermi level rises through the gap, the defect's charge seems to go from +2 to +1, then 0, then −1. (+2/+1) isn't settled, and came out 0.75 eV above the valence-band top and 9.68 eV below the conduction-band bottom. (+1/0) isn't settled, and came out 0.86 eV above the valence-band top and 9.57 eV below the conduction-band bottom. (0/−1) lies 1.61 eV above the valence-band top and 8.82 eV below the conduction-band bottom.", "Counting from the valence-band top, the study from r²SCAN's energies, in the same gap, has (+2/0) unsettled at 0.27 eV; (0/−1) at 2.91 eV. That study's energy at a charge of 0 isn't plain r²SCAN's, whose self-interaction tends to spread a carrier. The trapped hole's energy is taken from its orbital, as calculated in the same structure without that carrier. Not all of that study's levels are settled.", "At a charge of −1, it has 9 F at 2.17 to 2.37 Å, where Y had 9 F at 2.28 to 2.33 Å. At a charge of 0, with one unpaired electron and 96% of the atoms' spin on two F, it has 7 F at 2.04 to 2.37 Å, where Y had 9 F at 2.28 to 2.33 Å (of which 2 F are now 2.59 to 2.66 Å away), and lies 0.4 Å off the site. At a charge of +1, it has 7 F at 1.92 to 2.37 Å, where Y had 9 F at 2.28 to 2.33 Å (of which 2 F are now 2.98 Å away), and lies 0.6 Å off the site, and one F atom has moved 1.4 Å off its site, and two F have formed a bond of 1.58 Å. At a charge of +2, with one unpaired electron and 94% of the atoms' spin on two F, it has 7 F at 1.94 to 2.27 Å, where Y had 9 F at 2.28 to 2.33 Å (of which 2 F are now 3.07 to 3.10 Å away), and lies 0.5 Å off the site, and one F atom has moved 1.7 Å off its site, and two F have formed a bond of 1.54 Å.", "At a charge of +1, HSE06 leaves a force of 1.7 eV/Å, net of any in the perfect cell, on an atom, so that state might gain up to some tenths of an eV by relaxing. With self-interaction taken out, the study in r²SCAN traps a hole 2.91 eV from the valence-band top, at a charge of 0. Methods can differ by half an eV or more on such a carrier, even on one structure.", "HSE06 often makes so wide a gap too narrow, by a few tenths of an eV or, in the widest, by over 2 eV, so levels may lie further from one edge or both than is given, and one just inside the true gap may be missed.", "The remaining notes are on the crystal's structure and ground state.", "The crystal lies 18 meV per atom above another structure of this formula, a measured one (COD 4124705) in space group Pnma."]}, "run_times": {"this_property": ["Our DFT code, r²SCAN single point (8 atoms, 112 k-points): 5 s on 4 vCPUs (AMD EPYC).", "Our DFT code, HSE06 single point with band energies (8 atoms, 96 k-points, bands at 1 k-point): 14 s on 16 vCPUs (AMD EPYC).", "Our DFT code, r²SCAN single point with band energies (8 atoms, 200 k-points, bands at 4 k-points): 6 s on 4 vCPUs (AMD EPYC).", "Our DFT code, r²SCAN DFPT Γ-point phonons, permittivity and Born charges with their ground state (8 atoms, 112 k-points, further k-points of its own for the field's response): 13 s on 16 vCPUs (AMD EPYC).", "pydefect, finite-size charge corrections, 28 runs: 2 to 4 s each on 4 vCPUs, summing to 71 s.", "Its runs, timed or not, include those on the perfect crystal, and the semilocal search for the defect's structures."]}}